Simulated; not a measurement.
{"formula": "Sr2Pd6AsTe", "space_group": "Pmmn", "property": "relaxed structure and formation energy", "method": {"name": "r²SCAN", "program": "dft", "known_error": "On compounds other than oxides and halides in our tests, it missed measured formation enthalpies by 0.06 eV per atom and volumes by 1.6% on average. Its competing phases and elements may have used any of our builds. Put on one zero, their energies agreed within 0.13 meV per atom in nine of ten, but about one magnetic run in fifty ended in another state."}, "notes": ["A learned potential took the relaxation's first steps, and DFT finished it. No distortion of lower symmetry was looked for, except any that an order of spins or orbitals brings, so the crystal may be unstable against one.", "The values with spin–orbit coupling rest on a further run, with no atom moved. All the others leave it out.", "The hull is built from a list of measured and predicted phases of these elements, in the same method. Most of those were relaxed by a learned potential and then loosely by DFT, which in a few left the potential's cell as it was.", "In our tests the cohesive energies of 22 transition metals missed by 0.4 eV per atom on average, and a compound carries its elements' errors in proportion.", "The states at the Fermi level are averaged over about 0.1 eV.", "A label such as Pd1 counts that element's sites, in the structure's order.", "Our list of phases has no other structure of this formula, so none was compared."], "values": {"formation_energy_eV_per_atom": -0.712, "energy_above_hull_meV_per_atom": 82, "cohesive_energy_eV_per_atom": 4.05, "band_gap_eV": 0.0, "states_at_fermi_level_per_eV_per_atom": 0.34, "unenhanced_sommerfeld_coefficient_mJ_per_K2_per_mol_of_atoms": 0.81, "density_g_per_cm3": 7.84, "volume_Å3_per_atom": 21.52, "magnetic_order": "none", "formation_energy_with_spin_orbit_eV_per_atom": -0.705, "band_gap_with_spin_orbit_eV": 0.0, "states_at_fermi_level_with_spin_orbit_per_eV_per_atom": 0.35, "dimensions_of_bonding": 3, "is_polar": false, "nearest_neighbours_Å": {"Pd–As": 2.43, "Pd–Te": 2.59, "Sr–Pd": 3.14}, "neighbours": {"Sr": "11 Pd at 3.14 to 3.53 Å and 2 Te at 3.60 Å", "Pd1": "1 As at 2.51 Å, 1 Te at 2.65 Å, 4 Pd (2 at 2.78 and 2 at 2.82 Å) and 3 Sr (2 at 3.14 and 1 at 3.21 Å)", "Pd2": "1 As at 2.43 Å, 1 Te at 2.59 Å, 2 Pd at 2.75 and 2.87 Å and 4 Sr (2 at 3.20 and 2 at 3.40 Å)", "Pd3": "1 As at 2.48 Å, 1 Te at 2.71 Å, 6 Pd (3 at 2.78, 2 at 2.82 and 1 at 2.85 Å) and 4 Sr (2 at 3.48 and 2 at 3.53 Å)", "As": "6 Pd (2 at 2.43, 2 at 2.48 and 2 at 2.51 Å)", "Te": "6 Pd (2 at 2.59, 2 at 2.65 and 2 at 2.71 Å) and 4 Sr at 3.60 Å"}, "shortest_distances_of_other_pairs_Å": {"Sr–As": 3.61}, "lowest_mixture_of_other_formulas": [{"formula": "SrPd3As", "space_group": "I4_1md", "share_of_atoms": 0.286, "formation_energy_eV_per_atom": -0.761, "structure_is_by_analogy": true}, {"formula": "Pd5As", "space_group": "C2/m", "share_of_atoms": 0.257, "formation_energy_eV_per_atom": -0.273, "structure_is_from": "the Materials Project"}, {"formula": "SrPd5", "space_group": "P6/mmm", "share_of_atoms": 0.257, "formation_energy_eV_per_atom": -0.382, "structure_is_from": "the Materials Project"}, {"formula": "SrTe", "space_group": "Fm-3m", "share_of_atoms": 0.2, "formation_energy_eV_per_atom": -2.041, "structure_is_from": "the Materials Project"}], "energy_above_that_mixture_meV_per_atom": 82}, "structure": {"origin_choice": 2, "cell": {"a": 5.627, "b": 8.987, "c": 8.512}, "sites": [["Sr", "4e", 0.25, 0.0008, 0.2304], ["Pd", "4e", 0.25, 0.0021, 0.6069], ["Pd", "4f", 0.0052, 0.25, 0.977], ["Pd", "4f", 0.5029, 0.25, 0.5043], ["As", "2a", 0.25, 0.25, 0.7423], ["Te", "2b", 0.25, 0.75, 0.7693]], "relaxed_in": "r²SCAN", "before_relaxation": {"source": "a calculated one from the Alexandria database", "space_group": "Pmmn", "origin_choice": 2, "cell": {"a": 5.692, "b": 9.056, "c": 8.576}, "sites": [["Sr", "4e", 0.25, 0.0013, 0.231], ["Pd", "4e", 0.25, 0.002, 0.6068], ["Pd", "4f", 0.005, 0.25, 0.9772], ["Pd", "4f", 0.503, 0.25, 0.5049], ["As", "2a", 0.25, 0.25, 0.7431], ["Te", "2b", 0.25, 0.75, 0.7695]]}}, "notes_on_the_results": {"notes": ["The formation energy is relative to fcc Sr (ferromagnetic in r²SCAN, unlike the real metal; the moments lower that metal by about 8 meV per Sr atom), fcc Pd (ferromagnetic in r²SCAN, unlike the real metal; the moments lower that metal by about 10 meV per Pd atom), black As (not its usual form) and trigonal Te.", "No lower state came from starting with parallel spins."]}, "run_times": {"relaxation_and_ground_state": ["The learned potential PET-MAD, first guess at the structure, which DFT may not use (20 atoms): 8 s on 4 vCPUs (AMD EPYC).", "r²SCAN single point, 2 runs (20 atoms): 51 s (72 k-points, light settings) and 70 s (24 k-points, spin-polarised) on 4 vCPUs (Intel Xeon).", "r²SCAN single point, 3 runs (20 atoms): from 20 s (72 k-points, spin-polarised, light settings) to 49 s (224 k-points) on 16 vCPUs (Intel Xeon), summing to 90 s.", "r²SCAN relaxation (20 atoms, 90 k-points, 5 steps): 19 s on 16 vCPUs (Intel Xeon).", "r²SCAN single point with band energies (20 atoms, 120 k-points, bands at 120 k-points): 48 s on 16 vCPUs (Intel Xeon).", "r²SCAN single point with density of states (20 atoms, 54 k-points, 432-point k-mesh for the density of states): 48 s on 16 vCPUs (Intel Xeon).", "r²SCAN+SOC single point with density of states (20 atoms, 54 k-points, 432-point k-mesh for the density of states): 2.0 min on 16 vCPUs (Intel Xeon).", "Together these used 95 vCPU-minutes."]}}